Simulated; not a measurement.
{"formula": "MgGaF5", "space_group": "C222_1", "property": "dielectric response", "method": {"name": "r²SCAN perturbation theory, at 0 K", "program": "dft", "known_error": "In our tests against measurements, in r²SCAN, electronic permittivities of main-group and closed-shell compounds were typically 4% too high (65 crystals), and static ones under 20 were 4% off (85, mostly measured at room temperature)."}, "notes": ["The indices and the reflectance, at normal incidence, hold well below the gap and above the vibrations, and the polarisability is by Clausius and Mossotti's relation. A single permittivity is a mean over directions, and the single index and the reflectance follow from the mean electronic permittivity. The principal indices are listed lowest first, and the birefringence is their spread.", "Tensors have x along a and y in the plane of a and b, and a Born tensor is that of the atom at its site's listed position, with a row for each direction of the field. An element's sites are numbered in the structure's order.", "The listed frequencies are harmonic, at Γ and transverse, with each degenerate set given once. Stability away from Γ wasn't calculated.", "The static permittivity is for a cell that keeps its shape, so it leaves out any part from a piezoelectric strain.", "The remaining notes are on the crystal's structure and ground state.", "The gap of a halide in r²SCAN is typically 25 to 35% too narrow, by our tests."], "values": {"static_permittivity": 6.14, "electronic_permittivity": 2.13, "ionic_permittivity": 4.02, "refractive_index": 1.46, "principal_refractive_indices": [1.448, 1.46, 1.468], "birefringence": 0.021, "reflectance_below_the_gap": 0.035, "electronic_polarisability_Å3_per_formula_unit": 5.01, "static_permittivity_tensor": [[5.55, 0, 0], [0, 6.42, 0], [0, 0, 6.47]], "electronic_permittivity_tensor": [[2.1, 0, 0], [0, 2.16, 0], [0, 0, 2.13]], "born_charges_e": [{"site": "Mg", "mean": 2.11, "tensor": [[2.14, 0, -0.02], [0, 2.1, 0], [0.04, 0, 2.1]]}, {"site": "Ga", "mean": 3.03, "tensor": [[2.8, 0, 0.1], [0, 3.21, 0], [-0.03, 0, 3.09]]}, {"site": "F1", "mean": -1.05, "tensor": [[-0.73, 0, 0], [0, -1.28, 0.48], [0, 0.5, -1.13]]}, {"site": "F2", "mean": -1.06, "tensor": [[-0.99, 0.13, 0.25], [0.11, -1.17, -0.11], [0.25, -0.12, -1.01]]}, {"site": "F3", "mean": -0.99, "tensor": [[-1.11, 0.18, 0.32], [0.14, -0.85, -0.1], [0.29, -0.13, -1.02]]}], "infrared_active_frequencies_cm-1": [116, 137, 155, 171, 187, 205, 209, 225, 239, 243, 259, 262, 278, 292, 324, 336, 337, 345, 371, 380, 406, 407, 414, 430, 449, 492, 523, 586, 589, 620], "permittivity_that_each_adds": [0.03, 0.04, 0.2, 0.08, 0.0, 0.8, 0.5, 0.02, 0.68, 0.0, 0.02, 0.11, 0.09, 0.02, 0.02, 0.01, 0.1, 0.19, 0.03, 0.01, 0.11, 0.36, 0.09, 0.04, 0.07, 0.11, 0.06, 0.1, 0.12, 0.0], "other_optical_frequencies_cm-1": [132, 217, 230, 285, 344, 369, 420, 448, 594], "highest_polar_longitudinal_frequency_cm-1": 664}, "structure": {"cell": {"a": 4.744, "b": 14.141, "c": 4.575}, "sites": [["Mg", "4b", 0, 0.1887, 0.25], ["Ga", "4b", 0, 0.4083, 0.25], ["F", "4a", 0.6626, 0, 0], ["F", "8c", 0.1716, 0.3026, 0.0338], ["F", "8c", 0.1953, 0.1018, 0.9973]], "relaxed_in": "r²SCAN", "starting_structure": "a calculated one, made by putting other elements into a structure from the Materials Project or the Crystallography Open Database and relaxing it with the learned potential PET-OMat"}, "ground_state": {"method": "r²SCAN", "program": "dft", "energy_above_hull_meV_per_atom": 17, "magnetic_order": "none"}, "notes_on_the_results": {"notes": ["Of the 4.02 that the ions add to the mean permittivity, 0.80 comes from the vibration at 205 cm⁻¹ (kinetic energy 80% F and 12% Mg), 0.68 from that at 239 cm⁻¹ (54% F and 45% Ga) and 0.50 from that at 209 cm⁻¹ (77% F and 21% Mg). The lowest vibration that adds 0.1 or more is at 155 cm⁻¹ (97% F), and adds 0.20. The polar vibrations' mean frequency, weighted by what each adds and taken over inverse squares, is 246 cm⁻¹. That leaves out those under 155 cm⁻¹, which together add only 0.07.", "The lowest optical vibration's kinetic energy is 55% Ga and 38% F, and the highest one's 92% F."]}, "run_times": {"this_property": ["r²SCAN DFPT Γ-point phonons, permittivity and Born charges with their ground state (14 atoms, 75 k-points, further k-points of its own for the field's response): 27 s on 16 vCPUs (AMD EPYC)."]}}